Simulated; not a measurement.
{"formula": "PtH2Br4", "space_group": "P-1", "property": "spin–orbit splittings at the band edges", "method": {"name": "r²SCAN with spin–orbit coupling", "program": "dft", "known_error": "In our tests on 11 semiconductors with no atom heavier than tellurium, r²SCAN's split-off energies were typically 5% under the measured ones (in Carrier and Wei, arXiv:cond-mat/0403409), while its gaps are usually too narrow, and its spin splittings have had only one test against measurement (Sakano et al., arXiv:1205.3005)."}, "notes": ["The bands, and so the gap, were made self-consistent with spin–orbit coupling, with no atom moved.", "The crystal has an inversion, which with time reversal keeps every level twofold, so no band's spins are split.", "Coordinates of k are in the reciprocal axes of the conventional cell.", "The remaining notes are on the crystal's structure and ground state.", "In our tests on compounds of Rh, Ir, Pd, Pt or Au with oxygen or a halogen, the gap in r²SCAN+rVV10 was typically 30 to 50% narrower than HSE06's, which may itself be too wide.", "With spin–orbit coupling a gap in r²SCAN+rVV10 is usually too narrow, so it needn't be nearer the real one than the gap without."], "caution": "The crystal's structure or ground state is in some doubt; see the notes after the results.", "structure": {"cell": {"a": 4.242, "b": 5.67, "c": 7.76, "alpha": 61.88, "beta": 82.21, "gamma": 90.08}, "sites": [["Pt", "1a", 0, 0, 0], ["H", "2i", 0.0139, 0.3438, 0.2384], ["Br", "2i", 0.2095, 0.9447, 0.7141], ["Br", "2i", 0.2471, 0.5992, 0.2148]], "relaxed_in": "r²SCAN+rVV10", "starting_structure": "a calculated one from the Alexandria database"}, "values": {"r²SCAN_gap_without_the_coupling_eV": 1.77, "r²SCAN_gap_with_the_coupling_eV": 1.6, "valence_top_at": "near k = (0.5, 0.5, 0.42)", "conduction_bottom_at": "near k = (0.06, −0.44, 0.06)", "valence_spin_splitting_meV": 0, "valence_spin_splitting_coefficient_α_eV_Å": 0, "conduction_spin_splitting_meV": 0, "conduction_spin_splitting_coefficient_α_eV_Å": 0}, "ground_state": {"method": "r²SCAN+rVV10", "program": "dft", "energy_above_hull_meV_per_atom": 65, "magnetic_order": "none"}, "notes_on_the_results": {"notes": ["Without the coupling, neither edge is a threefold level that lies clear of the other bands, so no split-off energy is given.", "The remaining notes are on the crystal's structure and ground state.", "The crystal's relaxation moved far from the starting structure."]}, "run_times": {"this_property": ["r²SCAN single point, 2 runs (7 atoms): 4 s (60 k-points) and 24 s (270 k-points) on 4 vCPUs.", "r²SCAN single point with band energies (7 atoms, 60 k-points, bands at 225 k-points): 5 s on 16 vCPUs (Intel Xeon).", "r²SCAN single point with band energies, 2 runs (7 atoms, 60 k-points): 14 s (bands at 60 k-points) and 16 s (bands at 67 k-points) on 4 vCPUs (Intel Xeon).", "r²SCAN+SOC single point with band energies (7 atoms, 60 k-points, with a search for the band edges over many further k-points): 7 s on 16 vCPUs (Intel Xeon).", "Together these used 7.1 vCPU-minutes."]}}